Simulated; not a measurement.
{"formula": "TlAgHgCl5", "space_group": "C2/c", "property": "orbital make-up of the electronic states", "method": {"name": "r²SCAN+rVV10, with Löwdin's projections of the states", "program": "our DFT code", "known_error": "In our tests on 61 crystals, our DFT code and VASP agreed within 0.05 eV on a centre and 1 point on a share nine times in ten, but another choice of orbitals often changes a share by 10 to 60% of itself, and typically moves a centre by 0.1 eV, or by 0.3 for an early metal's d and 0.7 for a metal's p."}, "notes": ["Our DFT code projects the states on free atoms' orbitals, made orthogonal by Löwdin's method, and our own script averages over energy, so counts and shares are approximate.", "A shell's centre is the mean energy of the middle 80% of its filled states, over all its element's atoms, and its marks are the means around their 10% and 90% points. Its count includes its share of the bonds, so a formally empty shell has one too.", "Energies are from the Fermi level, and states are counted down to −12 eV, or −17 for Tl 6s, Tl 6p, Hg 5d and Cl 3p. A shell may have gaps between its marks, so its centre is a mean and needn't be a level. Weight in a distant band can pull a mark far out, and the centre too.", "Densities of states are of both spins, and are converged to about 5%, except beside narrow peaks and in dips. Those at the Fermi level are averaged over about 0.1 eV, so beside a steep edge they take in its tail.", "The rest of the states lies in shells that aren't named, such as most elements' outer s, or in no orbital, as between the atoms. Most metals' empty p shells aren't projected on, so their neighbours' counts and shares take in part of that weight.", "These states are calculated without spin–orbit coupling, which would split Hg 5d and Tl 6p.", "The remaining notes are on the crystal's structure and ground state.", "Without a U, r²SCAN+rVV10 can turn an insulating oxide or halide with moments into a metal.", "r²SCAN+rVV10 can give a metal moments that are too large, or that the real one lacks, and can choose the wrong order."], "caution": "The crystal's structure or ground state is in some doubt; see the notes after the results.", "values": {"filled_shells": {"Tl 6s": {"electrons_per_atom": 2.0, "centre_eV": -3.05, "lower_mark_eV": -4.6, "upper_mark_eV": -0.5}, "Tl 6p": {"electrons_per_atom": 0.7, "centre_eV": null, "lower_mark_eV": null, "upper_mark_eV": -1.5}, "Ag 4d": {"electrons_per_atom": 9.5, "centre_eV": -3.33, "lower_mark_eV": -4.8, "upper_mark_eV": -1.3}, "Hg 5d": {"electrons_per_atom": 10.0, "centre_eV": -5.93, "lower_mark_eV": -6.4, "upper_mark_eV": -3.7}, "Cl 3p": {"electrons_per_atom": 5.5, "centre_eV": -2.3, "lower_mark_eV": -4.9, "upper_mark_eV": -0.8}}, "states_at_the_fermi_level_per_eV_per_atom": 0.11, "mean_states_per_eV_per_atom_in_ranges_from_the_fermi_level": {"−1.5 to 0 eV": 0.82, "−0.3 to 0 eV": 0.32, "0 to 0.3 eV": 0.15, "0 to 1.5 eV": 0.083}, "shares_at_the_fermi_level_percent": {"Cl 3p": 64, "Ag 4d": 27, "Tl 6s": 3, "Hg 5d": 3, "the rest": 3}, "states_at_the_fermi_level_per_eV_per_atom_of_its_element": {"Tl 6s": 0.026, "Tl 6p": 0.004, "Ag 4d": 0.24, "Hg 5d": 0.023, "Cl 3p": 0.12}}, "structure": {"cell": {"a": 7.981, "b": 12.804, "c": 9.278, "beta": 109.43}, "sites": [["Tl", "4e", 0, 0.3229, 0.25], ["Ag", "4a", 0, 0, 0], ["Hg", "4e", 0, 0.662, 0.25], ["Cl", "4e", 0, 0.0664, 0.25], ["Cl", "8f", 0.0855, 0.2167, 0.5794], ["Cl", "8f", 0.1825, 0.4655, 0.9512]], "relaxed_in": "r²SCAN+rVV10", "starting_structure": "a calculated one from the Alexandria database"}, "ground_state": {"method": "r²SCAN+rVV10", "program": "our DFT code", "energy_above_hull_meV_per_atom": 84, "magnetic_order": "antiferromagnetic", "kind_of_order_is_decided_in_this_method": false}, "notes_on_the_results": {"notes": ["Part of Tl 6p lies far down, among the s bands, which pull its lower mark down to −14.8 eV, and can pull its centre too, which comes out at −5.23 eV, so neither is given as a value.", "Within 1.5 eV of the Fermi level the density of states, per eV and atom and averaged over about 0.1 eV, is highest (1.98) at the lower end of that range. Within 1.5 eV of the Fermi level it is lowest (0.000) at the upper end of that range.", "The remaining notes are on the crystal's structure and ground state.", "The magnetic order is undecided, since the lowest states are too close to rank with confidence."]}, "run_times": {"this_property": ["Our DFT code, r²SCAN+rVV10 single point with density of states (16 atoms, 144 k-points, 800-point k-mesh for the density of states, spin-polarised): 12 min on 16 vCPUs (Intel Xeon)."]}}